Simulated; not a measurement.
{"material": "amorphous SiO₂/largely crystalline HfO₂ with an oxide layer of 50% Na and 50% Zr", "family": "dipole layers between amorphous silica and largely crystalline hafnia", "design": {"dopant": "Zr", "codopant": "Na", "share": 50}, "added_cations_1e14_per_cm2": {"Na": 3.63, "Zr": 3.63}, "method": "Learned potentials made this structure. NEP89 quenched the two films, and PET-MAD relaxed them, and then, with every mass set to 25 u, melted the middle of the stack at 5000 K, held it at 3200 K for 4.5 ps, cooled it to 1400 K in 9 ps and then to 100 K, and relaxed it. r²SCAN at 500 eV (PAW, Γ point, dipole correction) then relaxed it for up to 12 steps, towards 0.12 eV/Å. Atoms tagged 0 stayed where the potentials put them, and those tagged 2 moved as one body. The undoped stacks' and crystalline oxides' values were calculated beforehand in the DFT code, with the same PAW files. A threshold shift is the vacuum step of a blank, which is the same stack with a layer of HfO₂, less this stack's.", "check_against_measurements": "This method missed its check: for six elements, differences between mean shifts were 0.32 V off, where 0.25 was allowed and predicting no change gives 0.44. That supports a large change's direction, and not its size. The other quantities are unchecked. No measured shift was compared for Na. No measured shift was compared for Zr.", "limits": "There is no silicon channel, gate metal or fixed charge, and the layer was put at the interface by hand. The potentials have no explicit long-range electrostatics. PET-MAD's energies favour large dipoles more than r²SCAN's do, so it probably exaggerates differences between layers. The slab's free faces can set its gap. The melt's height is fixed by an assumed volume for each oxide, which the added thickness mostly repeats.", "note": "This is one small glass. Its step scatters from glass to glass by 0.6 to 1.2 V, depending on the layer, so only the mean of many is a prediction. A state's shares are as the DFT code divides it among the atoms, and another division would give other shares.", "zero_of_the_shifts": "The blank only adds HfO₂ to HfO₂, which should shift nothing, yet its vacuum step lies 0.26 ± 0.05 V from that of the stack with no layer, for an unknown cause. So the zero of these shifts is unsure by about that much, and those from the blank were mostly more negative than the measured ones.", "threshold_shift_of_all_cells_V": {"mean": -0.966, "standard_error": 0.083, "cells": 127, "mean_from_the_stack_with_no_layer": -0.701}, "r2SCAN": {"vacuum_step_hafnia_less_silica_eV": -0.743, "slab_gap_eV": 4.522, "highest_filled_state_shares": {"O": 0.95, "Si": 0.0, "Hf": 0.05, "Zr": 0.0, "Na": 0.0}, "lowest_empty_state_shares": {"O": 0.42, "Si": 0.0, "Hf": 0.48, "Zr": 0.08, "Na": 0.01}, "threshold_shift_V": -0.402, "largest_force_left_eV_per_angstrom": 0.088, "dopants": {"Na": {"effective_coordination_number": 4.52, "oxygen_bond_angstrom": 2.489, "share_of_its_oxygens_on_Si": 0.3, "share_of_its_oxygens_on_Hf": 0.75}, "Zr": {"effective_coordination_number": 5.27, "oxygen_bond_angstrom": 2.092, "share_of_its_oxygens_on_Si": 0.26, "share_of_its_oxygens_on_Hf": 0.74}}, "Si_O_Si_bridges": 43, "oxygens_on_one_Si": 10, "O_O_bonds": 0}, "structure_from_the_learned_potentials": {"cell_angstrom": [10.5, 10.5, 29.0], "elements": "O O O O O O O O O Si O O Si Si O Si Si Si O O O O O O O Si O O O O O Si O O O O O O O O O O Si Si Si O Si O O O Si O O O Si Si O O Si Si Si O Si O Si Si O O Si O Si Si O Hf O O Hf Hf Hf O O Hf Hf O O O O Hf O O O O Hf Hf Hf Hf Hf O O O O Hf Hf O O O Hf O Hf O O O Hf Hf O O Hf O O Hf O Hf O O O Hf Hf O O O O O O Hf O O O O O O O O O O Zr Na Na Zr O O Zr Na O Zr O O O O Na O O O", "tags": "011011101101010001010010001001110010000111001101111111010001000001001111211122121221111211221111112221122222122211212222221212211111221222121111111111111111111111", "positions_angstrom": [[2.528, 2.356, 7.929], [2.926, 8.312, 10.763], [9.233, 0.787, 10.795], [9.384, 2.866, 5.656], [2.671, 3.196, 12.015], [0.284, 4.301, 11.993], [1.38, 8.743, 12.849], [5.701, 1.542, 8.314], [4.741, 2.111, 10.977], [2.798, 6.999, 9.859], [9.777, 0.232, 5.926], [1.699, 6.039, 10.628], [1.121, 2.605, 8.703], [8.472, 5.326, 16.143], [4.651, 5.591, 5.387], [5.046, 5.304, 8.541], [5.757, 1.38, 6.702], [9.066, 9.96, 9.892], [10.267, 6.33, 7.742], [8.43, 2.016, 12.93], [6.161, 8.542, 8.044], [0.676, 4.146, 8.547], [4.658, 9.255, 12.478], [8.3, 8.687, 6.375], [2.06, 7.514, 8.527], [2.782, 2.344, 6.311], [2.935, 0.442, 11.506], [6.246, 7.569, 5.601], [6.214, 5.723, 7.509], [7.462, 10.062, 9.622], [9.889, 8.856, 10.772], [0.199, 5.736, 11.186], [2.756, 3.814, 5.623], [6.211, 10.37, 6.227], [7.172, 2.277, 10.518], [10.495, 1.789, 7.862], [9.468, 9.701, 8.381], [2.093, 6.323, 6.218], [4.251, 1.66, 6.088], [4.771, 9.889, 9.869], [1.057, 2.269, 10.24], [6.414, 8.187, 10.869], [6.706, 8.83, 6.547], [8.045, 3.649, 6.243], [3.775, 9.613, 11.144], [3.76, 1.666, 13.724], [3.29, 5.213, 6.205], [6.896, 8.232, 13.479], [0.651, 1.774, 12.714], [4.308, 6.381, 9.585], [3.604, 1.822, 12.118], [5.587, 4.012, 9.352], [6.922, 0.051, 12.126], [10.153, 6.842, 12.252], [1.117, 7.121, 7.256], [7.888, 1.287, 11.612], [1.428, 1.684, 5.662], [7.371, 4.934, 5.415], [9.78, 4.975, 8.508], [1.102, 2.901, 11.716], [6.162, 5.963, 5.904], [6.855, 2.518, 6.266], [9.676, 9.382, 6.81], [8.59, 4.231, 7.683], [10.389, 1.69, 6.23], [6.17, 9.123, 9.548], [3.717, 4.89, 7.735], [0.492, 8.458, 6.565], [6.277, 9.049, 12.287], [9.53, 5.435, 10.059], [5.756, 2.436, 9.738], [10.404, 8.505, 12.289], [3.513, 9.085, 23.613], [5.272, 1.544, 19.418], [2.066, 5.368, 17.766], [1.123, 10.399, 15.015], [1.764, 2.684, 23.183], [1.764, 7.933, 23.181], [3.668, 4.042, 17.924], [7.015, 6.644, 23.55], [0.843, 2.39, 15.315], [3.513, 5.269, 22.083], [5.264, 7.932, 23.182], [2.168, 6.59, 14.833], [10.312, 7.906, 15.51], [10.088, 4.915, 16.145], [5.194, 5.44, 17.942], [0.017, 0.019, 22.082], [0.028, 5.491, 20.046], [8.492, 0.704, 17.897], [0.011, 3.834, 23.607], [5.262, 9.399, 21.794], [1.814, 1.288, 19.396], [7.128, 9.636, 18.114], [5.05, 6.77, 19.445], [8.935, 6.655, 19.375], [6.949, 4.195, 18.344], [7.003, 5.693, 19.875], [0.014, 6.645, 23.549], [3.515, 1.394, 23.556], [1.764, 4.148, 21.791], [8.415, 8.173, 14.776], [3.678, 9.417, 17.822], [8.766, 9.403, 21.79], [1.766, 1.422, 21.601], [8.767, 6.674, 21.595], [8.764, 2.682, 23.176], [0.015, 9.086, 23.607], [9.895, 2.854, 16.708], [7.011, 3.833, 23.603], [5.26, 1.42, 21.595], [7.015, 1.393, 23.546], [0.994, 6.58, 16.43], [1.751, 6.483, 19.47], [5.264, 6.671, 21.598], [6.917, 2.792, 19.828], [5.262, 2.683, 23.177], [8.763, 4.151, 21.788], [8.769, 1.423, 21.594], [0.013, 5.268, 22.081], [1.766, 6.67, 21.598], [7.014, 0.017, 22.081], [8.301, 8.448, 19.171], [3.514, 3.836, 23.609], [3.674, 9.893, 15.592], [7.013, 5.268, 22.081], [3.514, 0.018, 22.087], [0.039, 0.386, 19.973], [3.577, 0.107, 19.848], [7.691, 9.162, 16.24], [3.517, 5.404, 19.949], [2.369, 0.498, 17.578], [1.767, 9.397, 21.79], [8.765, 7.935, 23.178], [6.942, 0.257, 19.947], [3.514, 6.643, 23.553], [0.014, 1.394, 23.553], [5.261, 4.15, 21.787], [3.24, 7.892, 19.256], [7.014, 9.084, 23.606], [5.467, 2.918, 17.822], [9.435, 9.371, 13.348], [8.135, 6.033, 17.566], [2.209, 8.248, 16.832], [2.228, 8.692, 14.745], [6.6, 1.734, 15.938], [8.424, 4.308, 13.094], [10.051, 0.963, 14.099], [3.376, 2.675, 19.36], [5.516, 8.293, 18.239], [8.797, 1.716, 19.513], [2.477, 4.314, 14.249], [5.347, 0.286, 17.791], [2.662, 1.301, 15.542], [3.255, 3.119, 16.237], [8.127, 6.154, 14.83], [7.692, 3.909, 16.252], [8.877, 3.504, 18.48], [10.418, 9.539, 17.515], [0.215, 7.297, 18.345], [0.516, 2.291, 18.254], [8.907, 1.579, 15.548]]}, "structure_after_r2SCAN": {"cell_angstrom": [10.5, 10.5, 29.0], "elements": "O O O O O O O O O Si O O Si Si O Si Si Si O O O O O O O Si O O O O O Si O O O O O O O O O O Si Si Si O Si O O O Si O O O Si Si O O Si Si Si O Si O Si Si O O Si O Si Si O Hf O O Hf Hf Hf O O Hf Hf O O O O Hf O O O O Hf Hf Hf Hf Hf O O O O Hf Hf O O O Hf O Hf O O O Hf Hf O O Hf O O Hf O Hf O O O Hf Hf O O O O O O Hf O O O O O O O O O O Zr Na Na Zr O O Zr Na O Zr O O O O Na O O O", "tags": "011011101101010001010010001001110010000111001101111111010001000001001111211122121221111211221111112221122222122211212222221212211111221222121111111111111111111111", "positions_angstrom": [[2.528, 2.356, 7.929], [2.948, 8.272, 10.743], [9.251, 0.692, 10.824], [9.384, 2.866, 5.656], [2.696, 3.11, 12.041], [0.29, 4.199, 11.944], [1.42, 8.529, 12.77], [5.701, 1.542, 8.314], [4.753, 2.082, 10.957], [2.789, 6.965, 9.853], [9.777, 0.232, 5.926], [1.689, 5.995, 10.604], [1.121, 2.605, 8.703], [8.484, 4.991, 16.036], [4.651, 5.591, 5.387], [5.046, 5.304, 8.541], [5.757, 1.38, 6.702], [9.088, 9.879, 9.907], [10.267, 6.33, 7.742], [8.443, 1.892, 12.954], [6.161, 8.542, 8.044], [0.676, 4.146, 8.547], [4.677, 9.163, 12.468], [8.3, 8.687, 6.375], [2.06, 7.514, 8.527], [2.782, 2.344, 6.311], [2.958, 0.381, 11.488], [6.246, 7.569, 5.601], [6.214, 5.723, 7.509], [7.485, 9.997, 9.641], [9.928, 8.749, 10.735], [0.204, 5.642, 11.172], [2.756, 3.814, 5.623], [6.211, 10.37, 6.227], [7.189, 2.206, 10.535], [10.495, 1.789, 7.862], [9.468, 9.701, 8.381], [2.093, 6.323, 6.218], [4.251, 1.66, 6.088], [4.8, 9.854, 9.882], [1.103, 2.226, 10.226], [6.418, 8.101, 10.846], [6.706, 8.83, 6.547], [8.045, 3.649, 6.243], [3.799, 9.554, 11.145], [3.849, 1.548, 13.694], [3.29, 5.213, 6.205], [6.911, 8.068, 13.436], [0.666, 1.659, 12.677], [4.307, 6.361, 9.588], [3.644, 1.743, 12.108], [5.608, 4.004, 9.348], [6.935, -0.056, 12.132], [10.111, 6.717, 12.241], [1.117, 7.121, 7.256], [7.896, 1.194, 11.629], [1.428, 1.684, 5.662], [7.371, 4.934, 5.415], [9.78, 4.975, 8.508], [1.131, 2.81, 11.724], [6.162, 5.963, 5.904], [6.855, 2.518, 6.266], [9.676, 9.382, 6.81], [8.59, 4.231, 7.683], [10.389, 1.69, 6.23], [6.185, 9.078, 9.559], [3.717, 4.89, 7.735], [0.492, 8.458, 6.565], [6.294, 8.939, 12.281], [9.515, 5.396, 10.055], [5.781, 2.422, 9.739], [10.428, 8.358, 12.251], [3.553, 8.671, 23.506], [5.319, 1.157, 19.32], [2.123, 5.023, 17.629], [1.2, 10.124, 14.897], [1.804, 2.27, 23.076], [1.804, 7.519, 23.073], [3.711, 3.681, 17.884], [7.056, 6.23, 23.442], [0.896, 2.082, 15.28], [3.553, 4.855, 21.975], [5.304, 7.518, 23.074], [2.244, 6.296, 14.728], [10.354, 7.572, 15.391], [10.105, 4.608, 16.033], [5.229, 5.07, 17.84], [0.057, -0.395, 21.975], [0.074, 5.092, 19.936], [8.52, 0.301, 17.822], [0.052, 3.42, 23.499], [5.303, 8.985, 21.686], [1.852, 0.913, 19.298], [7.167, 9.239, 18.047], [5.086, 6.381, 19.344], [8.974, 6.255, 19.274], [6.985, 3.808, 18.24], [7.043, 5.294, 19.772], [0.055, 6.231, 23.442], [3.555, 0.98, 23.448], [1.804, 3.734, 21.684], [8.467, 7.858, 14.679], [3.724, 9.054, 17.747], [8.806, 8.989, 21.682], [1.806, 1.008, 21.494], [8.807, 6.26, 21.488], [8.804, 2.268, 23.068], [0.055, 8.672, 23.5], [9.963, 2.554, 16.639], [7.051, 3.419, 23.495], [5.301, 1.006, 21.488], [7.055, 0.979, 23.439], [1.047, 6.246, 16.301], [1.782, 6.092, 19.352], [5.304, 6.257, 21.49], [6.963, 2.397, 19.724], [5.302, 2.269, 23.069], [8.803, 3.737, 21.681], [8.81, 1.009, 21.486], [0.053, 4.854, 21.974], [1.806, 6.256, 21.49], [7.054, -0.397, 21.973], [8.352, 8.046, 19.086], [3.554, 3.422, 23.501], [3.738, 9.596, 15.489], [7.053, 4.854, 21.973], [3.554, -0.396, 21.979], [0.087, -0.025, 19.86], [3.611, -0.305, 19.731], [7.754, 8.756, 16.183], [3.551, 5.0, 19.833], [2.413, 0.154, 17.48], [1.807, 8.983, 21.682], [8.805, 7.521, 23.07], [6.975, -0.151, 19.856], [3.554, 6.229, 23.445], [0.054, 0.98, 23.445], [5.302, 3.736, 21.679], [3.277, 7.488, 19.136], [7.054, 8.67, 23.499], [5.493, 2.542, 17.737], [9.466, 9.19, 13.316], [8.15, 5.668, 17.472], [2.233, 7.945, 16.726], [2.293, 8.398, 14.661], [6.684, 1.356, 15.84], [8.47, 4.164, 13.003], [10.117, 0.727, 14.041], [3.424, 2.278, 19.293], [5.548, 7.915, 18.164], [8.854, 1.322, 19.411], [2.909, 4.098, 14.255], [5.404, -0.091, 17.691], [2.717, 0.994, 15.486], [3.288, 2.803, 16.189], [8.125, 5.841, 14.732], [7.721, 3.567, 16.149], [8.91, 3.131, 18.389], [10.431, 9.155, 17.451], [0.258, 6.91, 18.232], [0.556, 1.958, 18.209], [8.989, 1.233, 15.526]]}, "run_times": ["melt and quench of 2 cells with the learned potential PET-MAD, 64 runs (162 atoms): 2,088 to 6,656 s each on 4 vCPUs (AMD EPYC, Intel Xeon).", "r²SCAN relaxation, 127 runs (162 atoms): 109 to 982 s each on 16 vCPUs (AMD EPYC, Intel Xeon).", "HSE06 single point, 4 runs (162 atoms): 477 to 1,001 s each on 16 vCPUs (AMD EPYC, Intel Xeon)."]}